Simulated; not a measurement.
{"formula": "C6H9ClN2O6S", "space_group": "P2_1", "property": "spin–orbit splittings at the band edges", "method": {"name": "r²SCAN with spin–orbit coupling", "program": "dft", "known_error": "In our tests on 11 semiconductors with no atom heavier than tellurium, r²SCAN's split-off energies were typically 5% under the measured ones (in Carrier and Wei, arXiv:cond-mat/0403409), while its gaps are usually too narrow, and its spin splittings have had only one test against measurement (Sakano et al., arXiv:1205.3005)."}, "notes": ["The bands, and so the gap, were made self-consistent with spin–orbit coupling, with no atom moved.", "Coordinates of k are in the reciprocal axes of the conventional cell.", "The remaining notes are on the crystal's structure and ground state.", "In a crystal of molecules, the gap in r²SCAN+rVV10 was typically 35 to 45% narrower than by G₀W₀ in our tests."], "values": {"r²SCAN_gap_without_the_coupling_eV": 4.32, "r²SCAN_gap_with_the_coupling_eV": 4.32, "valence_top_at": "zone-boundary point k = (0.5, 0, 0)", "conduction_bottom_at": "Γ", "valence_spin_splitting_meV": 0, "valence_spin_splitting_coefficient_α_eV_Å": "under 0.05", "conduction_spin_splitting_meV": 0, "conduction_spin_splitting_coefficient_α_eV_Å": "under 0.05"}, "structure": {"cell": {"a": 4.805, "b": 10.358, "c": 9.669, "beta": 94.26}, "sites": [["C", "2a", 0.0015, 0, 0.4771], ["C", "2a", 0.0703, 0.0321, 0.3446], ["C", "2a", 0.0669, 0.6338, 0.7232], ["C", "2a", 0.2013, 0.5708, 0.4615], ["C", "2a", 0.2731, 0.7043, 0.6638], ["C", "2a", 0.3407, 0.6726, 0.5309], ["H", "2a", 0.0574, 0.2637, 0.1318], ["H", "2a", 0.1096, 0.1258, 0.8041], ["H", "2a", 0.105, 0.9211, 0.5329], ["H", "2a", 0.1734, 0.1127, 0.1093], ["H", "2a", 0.1574, 0.6495, 0.9348], ["H", "2a", 0.1785, 0.7228, 0.1923], ["H", "2a", 0.2285, 0.9781, 0.2954], ["H", "2a", 0.3777, 0.783, 0.7203], ["H", "2a", 0.5014, 0.7258, 0.482], ["O", "2a", 0.1063, 0.3882, 0.9313], ["O", "2a", 0.1622, 0.4048, 0.2622], ["O", "2a", 0.4343, 0.0554, 0.7231], ["O", "2a", 0.4642, 0.8073, 0.9709], ["O", "2a", 0.4716, 0.3426, 0.787], ["O", "2a", 0.4939, 0.0213, 0.059], ["N", "2a", -0.007, 0.6672, 0.8627], ["N", "2a", 0.1002, 0.6313, 0.1856], ["S", "2a", 0.2736, 0.5321, 0.2895], ["Cl", "2a", 0.4057, 0.3891, 0.9222]], "relaxed_in": "r²SCAN+rVV10", "starting_structure": "a measured one from the Crystallography Open Database"}, "ground_state": {"method": "r²SCAN+rVV10", "program": "dft", "energy_above_hull_meV_per_atom": 514, "magnetic_order": "none"}, "notes_on_the_results": {"notes": ["Without the coupling, neither edge is a threefold level that lies clear of the other bands, so no split-off energy is given.", "Spins at the valence edge: the band's two branches lie within 1 meV of each other. Near the zone-boundary point k = (0.5, 0, 0) they have no splitting that is linear in k, or one with a coefficient under 0.05 eV Å.", "Spins at the conduction edge: the band's two branches lie within 1 meV of each other. Near Γ they have no splitting that is linear in k, or one with a coefficient under 0.05 eV Å.", "The remaining notes are on the crystal's structure and ground state.", "Its volume ends 5% smaller than in the measured structure from which it began. The calculation leaves out thermal and zero-point expansion."]}, "run_times": {"this_property": ["r²SCAN single point (50 atoms, 20 k-points): 31 s on 4 vCPUs (Intel Xeon).", "r²SCAN single point (50 atoms, 84 k-points): 13 s on 16 vCPUs (AMD EPYC).", "r²SCAN single point with band energies, 2 runs (50 atoms, 20 k-points): 21 s (bands at 35 k-points) and 28 s (bands at 81 k-points) on 16 vCPUs (AMD EPYC).", "r²SCAN+SOC single point with band energies (50 atoms, 20 k-points, with a search for the band edges over many further k-points): 2.1 min on 16 vCPUs (Intel Xeon).", "Together these used 52 vCPU-minutes."]}}